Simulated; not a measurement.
{"formula": "Y2NiPd3Al4", "space_group": "P-4m2", "property": "optical response and colour of a metal", "method": {"name": "r²SCAN", "program": "dft", "known_error": "In our tests on 21 metals, its reflectance near 633 nm missed the measured one by 4 percentage points in the median, but by 19 to 28 in copper, TiN and AuAl₂, and in an earlier test by 38 in VN."}, "notes": ["The spectrum is that of independent particles, without local fields or spin–orbit coupling. The free electrons' damping isn't calculated, but taken as 0.1 eV. The transitions between bands are smeared by 0.1 eV, and their lifetimes, which would smooth peaks and dips, are left out.", "A reflectance is a flat surface's at normal incidence, and the colour is that of its mirror reflection in daylight. They and ε are means over polarisations. The film is free-standing and has that mean ε, and the sunlight is AM1.5G. The sphere is far smaller than the wavelength, and a value for a range is a mean over photon energy.", "The lowest plasmon is taken as the first energy at which ε₁ rises through zero with an ε₂ under 2, or under 5 if that zero is sharp. The strongest peak of energy loss can lie far higher. Over 8 eV ε₁ often grazes zero, so the plasmon can be many eV wide, and another zero could have counted. Its energy hasn't been tested against measurement."], "structure": {"cell": {"a": 4.237, "c": 9.997}, "sites": [["Y", "2g", 0, 0.5, 0.2407], ["Ni", "1a", 0, 0, 0], ["Pd", "1b", 0.5, 0.5, 0], ["Pd", "2g", 0, 0.5, 0.636], ["Al", "1c", 0.5, 0.5, 0.5], ["Al", "1d", 0, 0, 0.5], ["Al", "2g", 0, 0.5, 0.8812]], "relaxed_in": "r²SCAN", "starting_structure": "a calculated one from the Alexandria database"}, "values": {"unscreened_plasma_energy_of_free_electrons_eV": 5.07, "least_unscreened_plasma_energy_over_polarisations_eV": 4.04, "polarisation_of_plasmon_and_onset": "across c", "lowest_plasmon_eV": 14.13, "interband_onset_eV": null, "reflectance_percent": {"450 nm": 45, "550 nm": 60, "633 nm": 65, "650 nm": 67}, "permittivity_at_633_nm": {"ε1": -8.9, "ε2": 10}, "interband_ε2": {"0.5 eV": 92, "0.75 eV": 38, "1 eV": 23, "1.25 eV": 17, "1.5 eV": 15, "2 eV": 9.7, "3 eV": 5.6, "5 eV": 6.8}, "plasmonic_quality_−ε1/ε2_at_633_nm": 0.86, "colour_CIELAB": {"L*": 82, "a*": -1, "b*": 14, "C*": 14}, "sunlight_absorbed_by_an_opaque_piece_percent": 32, "daylight_through_a_10_nm_film_percent": 41, "width_of_hyperbolic_range_eV": 0.0, "absorption_of_a_small_sphere_in_water_um2_per_um3": {"400 to 700 nm": 32, "700 to 1350 nm": 4.8}, "mean_interband_ε2_from_800_to_2500_nm": 30}, "ground_state": {"method": "r²SCAN", "program": "dft", "energy_above_hull_meV_per_atom": 69, "magnetic_order": "none"}, "notes_on_the_results": {"notes": ["The free electrons' plasma energy is 5.07 eV (5.5 across c and 4.0 along c). The plasmon is given for light polarised across c, where the crystal conducts best. That polarisation's ε₁ first rises through zero at 3.17 eV, but with an ε₂ of 5.8 that is too damped to count as a plasmon. The lowest zero that is sharp, or has little loss, is the plasmon at 14.13 eV.", "Up to 8 eV, the mean ε₂ of the transitions between bands has a local peak of 7.9 at 4.3 eV. For light polarised across c, the ε₂ of the transitions between bands is already over 1 at 0.3 eV, the lowest energy that is looked at, so no onset is given. A clear window, in which it stays under 1 just above the plasmon, is looked for only where the plasmon lies under 5 eV.", "Between 0.5 and 5 eV, a small sphere of it in water absorbs with its most prominent peak at 2.96 eV, where its cross-section for each volume is 49 μm² per μm³ and ε is −1.4 + 5.4i. By 5 eV that cross-section has risen further, to 64. The sphere's plasmon needs ε₁ near −3.5 and a small ε₂.", "From 4.34 eV to 5.26 eV, ε₁ is negative for one polarisation and positive for another, and that is the widest of several such stretches. But to count as hyperbolic it has to be larger in size than ε₂ in both, and no such range is 0.05 eV wide. Within that stretch it comes nearest at 4.64 eV, where ε is 0.41 + 6.8i across c and −1.2 + 8.2i along c."]}, "run_times": {"this_property": ["r²SCAN single point with independent-particle optics (10 atoms, 300 k-points, 75-point k-mesh for the optics, 141 bands, k·p interpolation between the k-points): 79 s on 4 vCPUs (Intel Xeon)."]}}